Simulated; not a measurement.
{"material": "amorphous B₅₅Al₂₆Y₁₉ oxide", "family": "silicate glasses and oxynitrides", "design": {"base": "B", "second": "Al", "second_percent": 26, "third": "Y", "third_percent": 19, "fourth": null, "fourth_percent": 0, "nitrogen": 0}, "nominal_atomic_percent": {"Al": 10.4, "B": 22.0, "O": 60.0, "Y": 7.6}, "method": "One cell of this glass, which learned potentials quenched from the melt and DFT then relaxed. One cell's values scatter about the glass's. Springs kept the hot anions from pairing. So fast a quench leaves more disorder than a real glass has, and the composition may really crystallise or unmix. VASP then calculated the cells in r²SCAN+rVV10 at one k-point, without spin. A cell counts as relaxed if no force is over 0.15 eV/Å. A learned potential proposes how the ions follow a strain or a field, and directions in which it slides are pinned. That can leave one cell's modulus a fifth too high. The moduli are Voigt's averages, an upper bound. Neighbours are counted within 1.32 times the cation's usual distance to its three nearest anions, and their means are over the cations. The mean bond length averages each kind of bond's median. The formation energy is from the elements' crystals and molecules, whose runs had their own cutoff and k-meshes, with no correction. The electrons' responses are plain r²SCAN's. The spectrum is of independent electrons on a finer mesh, with the empty bands raised by HSE06's shift. Tauc's line is fitted where α is 30,000 to 200,000 per cm, and no gap is given where it ends well below the cells' lowest transitions. The index is at 633 nm, from ε∞ in a finite field, with that spectrum's dispersion.", "check_against_measurements": {"summary": "Against measurements on dense films and bulk glasses of oxides and oxynitrides, this method's mean error, and its root-mean-square error in a change, were: density 1% low and 5% (45 cases); Young's modulus 18% low and 21% (29 cases); index 1% high and 3% (34 cases); dielectric constant κ 3% low and 37% (76 cases); Tauc gap 13% low and 23% (31 cases, and 1 with no value). Over amorphous materials of all sorts, they were 1% high and 2% for 50 bond lengths, and 1% high and 13% for 53 coordination numbers. No formation energy or thermal conductivity was compared.", "properties": {"density": {"bar": "met", "least_change_taken_as_resolved": "12%"}, "Young's modulus": {"bar": "missed, with an error in a change of 21% (23% among films), against a bar of 11% and 64% for predicting no change", "least_change_taken_as_resolved": "26%"}, "refractive index": {"bar": "missed, with an error in a change of 4.1% among films, against a bar of 3.5% and 19% for predicting no change", "least_change_taken_as_resolved": "7%"}, "dielectric constant κ": {"bar": "missed, with an error in a change of 37% (45% among films), against a bar of 15% and 90% for predicting no change", "least_change_taken_as_resolved": "57%"}, "Tauc gap": {"bar": "missed, with an error in a change of 23%, against a bar of 9% and 39% for predicting no change", "least_change_taken_as_resolved": "26%"}, "mean bond length": {"bar": "missed, with an error in a change of 2.7% among films, against a bar of 2% and 22% for predicting no change", "least_change_taken_as_resolved": "4%"}, "mean coordination number": {"bar": "missed, with an error in a change of 13% (15% among films), against a bar of 10% and 69% for predicting no change", "least_change_taken_as_resolved": "17%"}}}, "atoms_in_the_cell": {"Al": 10, "B": 22, "O": 60, "Y": 8}, "density_g_per_cm3": 3.309, "youngs_modulus_gpa": 99.979, "mean_coordination": 4.425, "mean_bond_length_angstrom": 1.832, "formation_energy_ev_per_atom": -3.03, "bulk_modulus_gpa": 90.831, "shear_modulus_gpa": 37.97, "failures": [], "structure_from_the_learned_potential": {"cubic_cell_side_angstrom": 10.313, "positions_angstrom": {"Al": [[1.521, 6.431, 4.456], [0.038, 0.194, 2.265], [2.801, 8.775, 8.016], [9.268, 6.938, 5.47], [4.704, 4.411, 7.87], [10.296, 9.888, 8.76], [1.606, 4.981, 1.304], [2.698, 1.768, 1.898], [5.809, 9.237, 0.373], [1.474, 0.905, 4.708]], "B": [[0.14, 3.039, 6.468], [4.655, 7.059, 9.046], [6.24, 0.56, 6.941], [8.674, 9.413, 0.662], [6.635, 1.153, 9.33], [8.737, 8.749, 6.924], [6.966, 6.167, 4.039], [0.332, 3.118, 2.217], [6.461, 0.43, 5.061], [7.307, 3.439, 8.649], [10.094, 7.599, 2.589], [8.935, 10.025, 4.705], [3.296, 0.183, 10.041], [6.981, 4.56, 1.152], [9.212, 3.028, 4.313], [3.929, 2.53, 5.521], [3.627, 5.324, 6.118], [5.772, 7.856, 2.751], [3.186, 4.15, 10.084], [10.248, 6.77, 0.369], [2.544, 8.706, 5.471], [4.544, 1.772, 3.802]], "O": [[3.279, 1.611, 4.696], [10.233, 4.262, 1.394], [9.922, 9.55, 0.125], [9.494, 7.037, 1.493], [6.67, 1.563, 6.08], [3.217, 8.085, 6.475], [9.079, 8.883, 5.524], [1.066, 2.117, 6.037], [6.911, 5.788, 0.895], [5.903, 9.046, 2.116], [6.325, 3.608, 7.749], [2.96, 5.395, 4.941], [6.805, 7.44, 3.581], [8.575, 10.107, 1.866], [10.166, 1.893, 1.56], [3.322, 7.338, 8.974], [2.373, 8.03, 4.277], [10.066, 6.989, 3.811], [4.618, 7.112, 2.593], [1.801, 4.102, 9.802], [9.28, 3.263, 5.724], [7.692, 0.122, 4.37], [7.976, 2.791, 3.836], [7.6, 2.151, 9.185], [7.909, 5.886, 5.021], [3.487, 4.871, 0.88], [4.02, 3.483, 9.263], [0.535, 8.727, 2.407], [7.644, 8.759, 0.07], [8.843, 9.775, 7.749], [5.547, 0.787, 3.997], [1.788, 0.599, 2.859], [3.84, 9.549, 0.553], [1.862, 3.279, 2.155], [3.887, 2.737, 6.805], [1.318, 6.644, 0.439], [3.226, 0.046, 8.665], [5.548, 8.037, 9.417], [2.014, 5.973, 2.762], [6.031, 0.566, 8.27], [4.864, 3.053, 4.599], [8.515, 7.426, 7.159], [6.02, 9.817, 6.1], [6.275, 0.695, 0.24], [8.134, 4.409, 9.041], [4.985, 5.143, 6.182], [0.359, 3.686, 7.652], [3.004, 5.138, 7.334], [0.554, 6.361, 6.016], [10.015, 0.339, 4.163], [0.404, 1.266, 8.857], [2.741, 1.336, 0.202], [9.684, 6.468, 9.5], [0.051, 3.168, 3.635], [6.989, 3.313, 1.321], [5.28, 5.883, 8.757], [6.224, 5.104, 3.652], [1.963, 9.899, 5.732], [1.077, 8.586, 8.261], [4.343, 2.058, 2.457]], "Y": [[2.235, 2.243, 8.222], [2.672, 8.078, 2.013], [9.801, 3.051, 9.834], [1.228, 6.224, 8.165], [7.478, 6.715, 9.226], [7.032, 1.304, 2.355], [4.134, 4.932, 3.05], [6.831, 3.85, 5.514]]}}, "structure_relaxed_by_dft": {"cubic_cell_side_angstrom": 10.302, "positions_angstrom": {"Al": [[1.506, 6.422, 4.451], [0.038, 0.205, 2.266], [2.792, 8.766, 7.997], [9.251, 6.927, 5.471], [4.709, 4.395, 7.852], [10.284, 9.895, 8.741], [1.606, 4.988, 1.295], [2.701, 1.77, 1.888], [5.798, 9.231, 0.371], [1.477, 0.902, 4.709]], "B": [[0.142, 3.053, 6.458], [4.643, 7.044, 9.027], [6.241, 0.531, 6.943], [8.665, 9.41, 0.656], [6.631, 1.155, 9.328], [8.715, 8.74, 6.927], [6.958, 6.156, 4.035], [0.335, 3.128, 2.213], [6.456, 0.39, 5.061], [7.305, 3.431, 8.638], [10.066, 7.603, 2.59], [8.935, 10.005, 4.702], [3.295, 0.191, 10.019], [6.981, 4.557, 1.173], [9.203, 3.026, 4.305], [3.932, 2.519, 5.52], [3.617, 5.319, 6.107], [5.764, 7.853, 2.754], [3.204, 4.17, 10.074], [10.232, 6.775, 0.373], [2.547, 8.688, 5.462], [4.533, 1.748, 3.803]], "O": [[3.273, 1.601, 4.698], [10.222, 4.273, 1.39], [9.912, 9.551, 0.114], [9.467, 7.045, 1.49], [6.667, 1.535, 6.075], [3.223, 8.058, 6.465], [9.078, 8.867, 5.526], [1.067, 2.125, 6.025], [6.905, 5.785, 0.908], [5.897, 9.043, 2.112], [6.326, 3.592, 7.731], [2.936, 5.383, 4.934], [6.797, 7.435, 3.588], [8.568, 10.096, 1.868], [10.159, 1.897, 1.558], [3.307, 7.327, 8.956], [2.362, 8.018, 4.265], [10.042, 6.985, 3.812], [4.607, 7.107, 2.593], [1.81, 4.13, 9.793], [9.263, 3.269, 5.715], [7.686, 0.1, 4.363], [7.969, 2.767, 3.826], [7.601, 2.147, 9.186], [7.894, 5.87, 5.024], [3.498, 4.891, 0.886], [4.033, 3.488, 9.258], [0.526, 8.729, 2.408], [7.63, 8.758, 0.065], [8.822, 9.774, 7.746], [5.527, 0.755, 4.013], [1.79, 0.607, 2.857], [3.833, 9.545, 0.552], [1.875, 3.287, 2.143], [3.907, 2.727, 6.806], [1.316, 6.66, 0.454], [3.22, 0.049, 8.641], [5.533, 8.021, 9.422], [1.997, 5.97, 2.76], [6.025, 0.561, 8.272], [4.863, 3.036, 4.586], [8.482, 7.415, 7.156], [6.03, 9.763, 6.111], [6.264, 0.698, 0.25], [8.124, 4.409, 9.035], [4.978, 5.128, 6.156], [0.364, 3.701, 7.645], [3.006, 5.114, 7.33], [0.549, 6.349, 6.011], [10.011, 0.351, 4.168], [0.408, 1.281, 8.841], [2.745, 1.351, 0.191], [9.679, 6.459, 9.488], [0.056, 3.185, 3.629], [6.991, 3.305, 1.323], [5.281, 5.873, 8.728], [6.222, 5.089, 3.629], [1.971, 9.886, 5.729], [1.07, 8.589, 8.245], [4.349, 2.031, 2.451]], "Y": [[2.241, 2.257, 8.21], [2.667, 8.08, 2.003], [9.801, 3.066, 9.821], [1.226, 6.205, 8.154], [7.469, 6.712, 9.228], [7.0, 1.288, 2.359], [4.121, 4.937, 3.056], [6.827, 3.832, 5.498]]}}, "run_times": ["melt and quench on the learned potential PET-MAD-S 1.6 (with VASP's single points, to correct its pressure), 6 runs (100 atoms): 7,512 to 9,359 s each on 4 vCPUs (AMD EPYC).", "r²SCAN+rVV10 relaxation in VASP, 6 runs (100 atoms): 289 to 448 s each on 16 vCPUs (AMD EPYC, Intel Xeon).", "r²SCAN response to a field in VASP, 4 runs (100 atoms): 852 to 1,066 s each on 16 vCPUs (AMD EPYC, Intel Xeon).", "r²SCAN+rVV10 force constants in VASP, 4 runs (100 atoms): 398 to 530 s each on 16 vCPUs (AMD EPYC, Intel Xeon).", "r²SCAN+rVV10 elastic constants in VASP, 6 runs (100 atoms): 588 to 1,142 s each on 16 vCPUs (AMD EPYC, Intel Xeon).", "HSE06 levels in VASP, 4 runs (100 atoms): 97 to 204 s each on 16 vCPUs (AMD EPYC, Intel Xeon).", "r²SCAN optical spectrum in VASP, 4 runs (100 atoms): 503 to 747 s each on 16 vCPUs (AMD EPYC, Intel Xeon)."]}